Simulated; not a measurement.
{"material": "amorphous SiO₂/largely crystalline HfO₂ with an oxide layer of 50% Ga and 50% Nb", "family": "dipole layers between amorphous silica and largely crystalline hafnia", "design": {"dopant": "Ga", "codopant": "Nb", "share": 50}, "added_cations_1e14_per_cm2": {"Ga": 3.63, "Nb": 3.63}, "method": "Learned potentials made this structure. NEP89 quenched the two films, and PET-MAD relaxed them, and then, with every mass set to 25 u, melted the middle of the stack at 5000 K, held it at 3200 K for 4.5 ps, cooled it to 1400 K in 9 ps and then to 100 K, and relaxed it. r²SCAN at 500 eV (PAW, Γ point, dipole correction) then relaxed it for up to 12 steps, towards 0.12 eV/Å. Atoms tagged 0 stayed where the potentials put them, and those tagged 2 moved as one body. The undoped stacks' and crystalline oxides' values were calculated beforehand in the DFT code, with the same PAW files. A threshold shift is the vacuum step of a blank, which is the same stack with a layer of HfO₂, less this stack's.", "check_against_measurements": "This method missed its check: for six elements, differences between mean shifts were 0.32 V off, where 0.25 was allowed and predicting no change gives 0.44. That supports a large change's direction, and not its size. The other quantities are unchecked. No measured shift was compared for Ga. No measured shift was compared for Nb.", "limits": "There is no silicon channel, gate metal or fixed charge, and the layer was put at the interface by hand. The potentials have no explicit long-range electrostatics. PET-MAD's energies favour large dipoles more than r²SCAN's do, so it probably exaggerates differences between layers. The slab's free faces can set its gap. The melt's height is fixed by an assumed volume for each oxide, which the added thickness mostly repeats.", "note": "This is one small glass. Its step scatters from glass to glass by 0.6 to 1.2 V, depending on the layer, so only the mean of many is a prediction. A state's shares are as the DFT code divides it among the atoms, and another division would give other shares.", "zero_of_the_shifts": "The blank only adds HfO₂ to HfO₂, which should shift nothing, yet its vacuum step lies 0.26 ± 0.05 V from that of the stack with no layer, for an unknown cause. So the zero of these shifts is unsure by about that much, and those from the blank were mostly more negative than the measured ones. This layer's mean shift is negative from the blank and positive from the stack with no layer, so the calculation doesn't show which way it moves a threshold.", "threshold_shift_of_all_cells_V": {"mean": -0.053, "standard_error": 0.07, "cells": 127, "mean_from_the_stack_with_no_layer": 0.209}, "r2SCAN": {"vacuum_step_hafnia_less_silica_eV": -1.282, "slab_gap_eV": 3.741, "highest_filled_state_shares": {"Si": 0.0, "O": 0.95, "Hf": 0.02, "Ga": 0.01, "Nb": 0.02}, "lowest_empty_state_shares": {"Si": 0.0, "O": 0.31, "Hf": 0.06, "Ga": 0.01, "Nb": 0.62}, "threshold_shift_V": -0.122, "largest_force_left_eV_per_angstrom": 0.295, "dopants": {"Ga": {"effective_coordination_number": 4.42, "oxygen_bond_angstrom": 1.896, "share_of_its_oxygens_on_Si": 0.24, "share_of_its_oxygens_on_Hf": 0.59}, "Nb": {"effective_coordination_number": 4.32, "oxygen_bond_angstrom": 1.897, "share_of_its_oxygens_on_Si": 0.06, "share_of_its_oxygens_on_Hf": 0.5}}, "Si_O_Si_bridges": 46, "oxygens_on_one_Si": 4, "O_O_bonds": 0}, "structure_from_the_learned_potentials": {"cell_angstrom": [10.5, 10.5, 29.0], "elements": "Si O Si O O Si Si O Si O O O O Si O Si O O O O Si O Si O O Si Si Si O O O O Si O O Si O O O Si O O O Si O Si O O O O O O O Si Si O O O O O O O Si Si Si O Si O O Si O O O Hf O O O Hf Hf O Hf O O O O O O O O O O Hf O O O Hf O O O Hf O O O O O Hf O O O Hf O Hf O Hf Hf O Hf O O O O O Hf Hf O Hf Hf O O O Hf O Hf Hf O O Hf O O O Hf O Hf Hf Ga Nb Nb O O Ga Ga O O O O O O O O Nb Ga O Nb O O O O O", "tags": "000011000110111111111010000111101010110101001101010011001110000000001100122111212212122122211111112122112221221221221211122211112212211221222111111111111111111111111111", "positions_angstrom": [[4.75, 7.036, 8.528], [2.42, 5.132, 5.782], [0.911, 1.338, 6.047], [9.968, 1.146, 5.278], [6.258, 8.259, 15.193], [7.373, 5.698, 9.168], [4.015, 5.354, 6.159], [6.361, 6.863, 8.738], [9.177, 10.267, 5.711], [10.339, 8.052, 9.832], [7.309, 2.516, 11.734], [8.077, 5.046, 7.88], [1.345, 3.464, 12.552], [4.09, 0.732, 10.849], [6.669, 4.568, 10.127], [0.353, 8.065, 11.399], [2.652, 4.28, 10.396], [10.224, 6.694, 11.997], [4.485, 0.906, 9.279], [2.158, 8.845, 9.144], [1.589, 4.754, 9.277], [4.184, 5.686, 7.768], [3.014, 8.441, 10.455], [8.884, 2.545, 7.992], [4.571, 6.675, 5.371], [6.017, 2.934, 6.134], [1.333, 4.062, 6.375], [6.941, 1.063, 11.216], [1.954, 7.808, 11.514], [6.57, 4.706, 12.884], [3.574, 9.751, 11.153], [9.097, 10.41, 7.351], [0.235, 2.546, 13.27], [2.568, 8.235, 5.39], [2.994, 1.82, 11.281], [8.727, 3.839, 7.019], [10.446, 9.537, 11.918], [7.041, 1.097, 9.596], [7.56, 3.459, 5.93], [9.632, 5.577, 10.965], [10.188, 4.301, 6.382], [8.06, 0.004, 11.674], [1.618, 2.688, 5.541], [0.97, 7.788, 8.743], [1.637, 6.316, 8.83], [9.625, 0.325, 11.355], [4.386, 8.223, 7.467], [9.989, 1.666, 12.157], [6.209, 0.022, 7.386], [9.836, 0.669, 9.777], [0.701, 8.116, 7.208], [10.209, 9.089, 5.19], [0.125, 4.708, 10.008], [2.771, 3.372, 11.762], [6.171, 10.5, 5.756], [0.667, 1.459, 7.646], [8.527, 6.343, 10.068], [3.965, 3.827, 12.69], [4.151, 7.381, 9.991], [5.818, 1.536, 5.295], [7.659, 10.104, 5.18], [1.819, 3.884, 7.897], [4.148, 8.184, 5.845], [5.887, 1.155, 8.496], [1.2, 8.951, 5.904], [4.926, 4.071, 5.742], [9.696, 1.158, 8.236], [5.078, 9.391, 5.255], [8.814, 4.488, 11.816], [7.241, 4.097, 11.569], [1.77, 10.483, 5.916], [5.759, 2.565, 7.705], [2.134, 2.458, 18.328], [4.303, 2.442, 23.395], [0.303, 9.446, 21.807], [6.809, 4.182, 20.148], [1.313, 0.649, 20.104], [8.23, 0.623, 18.496], [6.969, 7.692, 22.292], [3.448, 9.444, 18.491], [4.306, 5.941, 23.394], [3.16, 0.693, 23.817], [4.492, 2.047, 17.821], [5.602, 7.691, 23.765], [6.677, 2.938, 14.632], [0.305, 5.944, 21.807], [5.553, 9.445, 21.808], [6.8, 6.019, 18.008], [0.35, 4.192, 23.762], [8.079, 2.442, 22.004], [8.081, 5.943, 22.002], [3.272, 3.836, 17.342], [6.728, 7.652, 20.212], [8.839, 9.406, 19.596], [4.449, 4.295, 19.094], [5.526, 5.894, 19.67], [10.278, 10.497, 17.922], [8.967, 5.9, 19.492], [8.409, 4.193, 23.815], [0.546, 5.929, 19.569], [5.55, 2.444, 21.808], [3.161, 7.694, 23.816], [4.241, 0.769, 19.914], [4.247, 7.468, 19.696], [0.3, 2.442, 21.804], [9.555, 2.442, 23.391], [3.159, 4.193, 23.82], [5.451, 0.784, 11.73], [5.601, 4.192, 23.764], [9.557, 9.442, 23.395], [4.512, 7.01, 17.029], [9.554, 5.942, 23.392], [0.353, 0.694, 23.764], [8.272, 4.157, 18.502], [1.718, 4.193, 22.291], [2.831, 9.444, 22.005], [0.596, 2.534, 19.584], [5.553, 5.942, 21.807], [6.499, 9.262, 18.178], [9.128, 2.309, 19.265], [1.412, 4.222, 20.274], [8.411, 0.695, 23.819], [4.305, 9.443, 23.394], [6.968, 0.693, 22.293], [2.229, 0.472, 16.623], [8.152, 7.64, 18.726], [10.448, 4.177, 16.127], [8.365, 4.248, 16.552], [2.828, 2.444, 22.006], [2.832, 5.942, 22.005], [5.487, 2.411, 19.632], [5.601, 0.694, 23.766], [1.718, 0.692, 22.29], [5.165, 9.408, 19.728], [10.292, 7.67, 18.362], [8.08, 9.443, 22.011], [1.72, 7.693, 22.29], [6.795, 0.714, 20.079], [8.411, 7.69, 23.818], [0.352, 7.694, 23.763], [6.967, 4.193, 22.29], [6.91, 2.501, 18.12], [5.947, 2.003, 16.273], [0.34, 9.406, 19.609], [6.412, 9.654, 16.304], [0.554, 0.635, 16.002], [10.336, 7.882, 16.334], [10.401, 4.304, 18.251], [2.244, 5.832, 18.284], [5.098, 4.031, 14.06], [7.951, 4.228, 14.293], [9.744, 3.546, 14.183], [7.916, 6.008, 14.745], [5.294, 5.608, 15.026], [7.664, 0.544, 16.578], [4.428, 3.331, 15.748], [10.32, 9.441, 15.28], [1.456, 7.742, 20.152], [10.245, 2.191, 16.586], [6.567, 6.578, 15.856], [3.128, 0.791, 18.261], [10.477, 6.229, 15.635], [3.094, 7.528, 17.943], [0.883, 1.483, 14.305], [5.131, 0.327, 15.835], [8.382, 7.861, 16.741], [1.723, 8.15, 16.779], [1.875, 4.178, 16.042]]}, "structure_after_r2SCAN": {"cell_angstrom": [10.5, 10.5, 29.0], "elements": "Si O Si O O Si Si O Si O O O O Si O Si O O O O Si O Si O O Si Si Si O O O O Si O O Si O O O Si O O O Si O Si O O O O O O O Si Si O O O O O O O Si Si Si O Si O O Si O O O Hf O O O Hf Hf O Hf O O O O O O O O O O Hf O O O Hf O O O Hf O O O O O Hf O O O Hf O Hf O Hf Hf O Hf O O O O O Hf Hf O Hf Hf O O O Hf O Hf Hf O O Hf O O O Hf O Hf Hf Ga Nb Nb O O Ga Ga O O O O O O O O Nb Ga O Nb O O O O O", "tags": "000011000110111111111010000111101010110101001101010011001110000000001100122111212212122122211111112122112221221221221211122211112212211221222111111111111111111111111111", "positions_angstrom": [[4.75, 7.036, 8.528], [2.42, 5.132, 5.782], [0.911, 1.338, 6.047], [9.968, 1.146, 5.278], [6.614, 8.196, 15.501], [7.363, 5.69, 9.153], [4.015, 5.354, 6.159], [6.361, 6.863, 8.738], [9.177, 10.267, 5.711], [10.32, 8.014, 9.823], [7.122, 2.53, 11.745], [8.077, 5.046, 7.88], [1.478, 3.494, 12.542], [4.138, 0.71, 10.878], [6.634, 4.538, 10.061], [0.338, 8.028, 11.39], [2.724, 4.326, 10.397], [10.209, 6.653, 11.993], [4.504, 0.877, 9.298], [2.139, 8.852, 9.146], [1.622, 4.751, 9.291], [4.184, 5.686, 7.768], [2.991, 8.457, 10.462], [8.884, 2.545, 7.992], [4.571, 6.675, 5.371], [6.017, 2.934, 6.134], [1.333, 4.062, 6.375], [6.963, 1.036, 11.207], [1.936, 7.757, 11.485], [6.578, 4.841, 12.805], [3.438, 9.804, 11.171], [9.097, 10.41, 7.351], [0.42, 2.563, 13.313], [2.568, 8.235, 5.39], [3.227, 1.93, 11.365], [8.727, 3.839, 7.019], [10.469, 9.514, 11.899], [7.064, 1.108, 9.587], [7.56, 3.459, 5.93], [9.635, 5.521, 10.976], [10.188, 4.301, 6.382], [8.145, 0.088, 11.714], [1.618, 2.688, 5.541], [0.97, 7.788, 8.743], [1.632, 6.31, 8.831], [9.709, 0.361, 11.378], [4.386, 8.223, 7.467], [10.137, 1.664, 12.222], [6.209, 0.022, 7.386], [9.87, 0.71, 9.792], [0.701, 8.116, 7.208], [10.209, 9.089, 5.19], [0.154, 4.671, 10.04], [2.927, 3.475, 11.803], [6.171, 10.5, 5.756], [0.667, 1.459, 7.646], [8.508, 6.278, 10.103], [4.059, 4.016, 12.776], [4.156, 7.428, 9.985], [5.818, 1.536, 5.295], [7.659, 10.104, 5.18], [1.819, 3.884, 7.897], [4.148, 8.184, 5.845], [5.887, 1.155, 8.496], [1.2, 8.951, 5.904], [4.926, 4.071, 5.742], [9.696, 1.158, 8.236], [5.078, 9.391, 5.255], [8.78, 4.409, 11.821], [7.152, 4.099, 11.519], [1.77, 10.483, 5.916], [5.759, 2.565, 7.705], [2.46, 2.623, 18.412], [4.58, 2.58, 23.477], [0.58, 9.583, 21.889], [7.09, 4.332, 20.23], [1.608, 0.78, 20.173], [8.529, 0.791, 18.552], [7.246, 7.83, 22.374], [3.895, 9.58, 18.462], [4.583, 6.078, 23.476], [3.437, 0.83, 23.899], [4.827, 2.178, 17.839], [5.879, 7.828, 23.846], [6.99, 3.125, 14.642], [0.582, 6.082, 21.888], [5.831, 9.582, 21.89], [7.127, 6.169, 18.151], [0.627, 4.329, 23.843], [8.356, 2.58, 22.085], [8.359, 6.08, 22.083], [3.556, 4.018, 17.407], [7.023, 7.802, 20.292], [9.132, 9.567, 19.684], [4.732, 4.4, 19.205], [5.784, 6.05, 19.709], [10.547, 10.678, 18.009], [9.255, 6.063, 19.621], [8.687, 4.33, 23.896], [0.801, 6.056, 19.681], [5.828, 2.581, 21.89], [3.439, 7.831, 23.898], [4.54, 0.931, 19.97], [4.529, 7.651, 19.876], [0.577, 2.579, 21.886], [9.832, 2.579, 23.473], [3.436, 4.33, 23.901], [5.525, 0.558, 11.702], [5.878, 4.329, 23.846], [9.835, 9.579, 23.477], [4.694, 6.71, 17.37], [9.831, 6.079, 23.474], [0.63, 0.831, 23.846], [8.549, 4.343, 18.617], [1.995, 4.33, 22.373], [3.109, 9.581, 22.086], [0.888, 2.673, 19.644], [5.831, 6.079, 21.889], [6.85, 9.374, 18.235], [9.412, 2.453, 19.364], [1.664, 4.346, 20.367], [8.689, 0.832, 23.901], [4.582, 9.58, 23.475], [7.245, 0.83, 22.375], [2.472, 0.648, 16.721], [8.448, 7.794, 18.802], [10.655, 4.331, 16.163], [8.61, 4.736, 16.677], [3.106, 2.581, 22.088], [3.109, 6.079, 22.086], [5.786, 2.569, 19.677], [5.879, 0.832, 23.848], [1.995, 0.829, 22.371], [5.512, 9.576, 19.794], [10.59, 7.828, 18.464], [8.357, 9.58, 22.093], [1.997, 7.83, 22.372], [7.079, 0.851, 20.126], [8.688, 7.827, 23.9], [0.629, 7.831, 23.845], [7.244, 4.33, 22.372], [7.228, 2.696, 18.129], [6.252, 2.149, 16.262], [0.618, 9.55, 19.706], [6.686, 9.755, 16.357], [0.791, 0.786, 16.118], [10.732, 7.978, 16.43], [10.655, 4.438, 18.32], [2.454, 5.925, 18.434], [5.277, 4.199, 14.128], [8.208, 4.343, 13.958], [9.963, 3.611, 14.193], [8.357, 6.08, 14.489], [5.806, 5.626, 15.219], [7.938, 0.668, 16.647], [4.653, 3.442, 15.763], [10.648, 9.56, 15.412], [1.764, 7.887, 20.224], [10.405, 2.355, 16.638], [7.232, 6.491, 15.902], [3.457, 0.935, 18.314], [10.874, 6.372, 15.632], [3.378, 7.598, 18.164], [1.093, 1.552, 14.37], [5.487, 0.462, 15.761], [8.785, 7.826, 16.803], [2.07, 8.285, 16.942], [2.085, 4.292, 16.174]]}, "run_times": ["melt and quench of 2 cells with the learned potential PET-MAD, 64 runs (168 atoms): 3,096 to 5,842 s each on 4 vCPUs (AMD EPYC, Intel Xeon).", "r²SCAN relaxation, 127 runs (168 atoms): 116 to 860 s each on 16 vCPUs (AMD EPYC, Intel Xeon).", "HSE06 single point, 4 runs (168 atoms): 423 to 811 s each on 16 vCPUs (AMD EPYC, Intel Xeon)."]}